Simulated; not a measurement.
{"formula": "Tl3AgPu2O9", "space_group": "P-3m1", "property": "relaxed structure and formation energy", "method": {"name": "r²SCAN+U (U = 1 eV on Pu)", "program": "dft", "known_error": "On 18 oxides and halides of Np and Pu in our tests, each left out of the fit of its elements' energies, it missed measured formation enthalpies by 0.04 eV per atom on average, but, partly against estimated enthalpies, it put some halides 0.05 to 0.27 too low."}, "notes": ["A learned potential took the relaxation's first steps, and DFT finished it. No distortion of lower symmetry was looked for, except any that an order of spins or orbitals brings, so the crystal may be unstable against one.", "The values with spin–orbit coupling rest on a further run, with no atom moved and the spins started along c. All the others leave it out.", "The hull is built from a list of measured and predicted phases of these elements, in the same method. Most of those were relaxed by a learned potential and then loosely by DFT, which in a few left the potential's cell as it was.", "The energies of the metals with a U, and of O₂, F₂ and Cl₂, each have a shift that is fitted to measured formation enthalpies.", "The density takes Pu's mass number as 244.", "A label such as Tl1 counts that element's sites, in the structure's order.", "The formation energy is relative to hcp Tl, fcc Ag, Pu's fitted energy and O₂'s fitted energy.", "Our list of phases has no other structure of this formula, so none was compared.", "The moments on plutonium are the spins alone, without the orbital moment, which opposes the spin and is usually as large or larger. The real moments on plutonium, and their order, may be quite different, or they may vanish.", "Plutonium has no stable isotope, so this crystal is radioactive.", "The formation energy isn't corrected for spin–orbit coupling.", "In our tests on NpO₂ and PuO₂, the gap in r²SCAN+U was 0.9 to 1.4 eV too narrow (against the measured gaps in McCleskey et al., J. Appl. Phys. 113, 013515, 2013).", "With spin–orbit coupling a gap in r²SCAN+U is usually too narrow, so it needn't be nearer the real one than the gap without.", "r²SCAN+U can choose the wrong magnetic order, or give one to a crystal that really has none."], "caution": "Some of these results are doubtful; see the notes after them.", "values": {"formation_energy_eV_per_atom": -1.617, "energy_above_hull_meV_per_atom": 286, "band_gap_eV": 1.24, "gap_is_direct": false, "least_direct_gap_eV": 1.31, "density_g_per_cm3": 9.44, "volume_Å3_per_atom": 15.86, "magnetic_order": "antiferromagnetic", "kind_of_order_is_decided_in_this_method": true, "net_moment_μB_per_formula_unit": 0.0, "band_gap_with_spin_orbit_eV": 0.98, "dimensions_of_bonding": 3, "is_polar": false, "nearest_neighbours_Å": {"Pu–O": 1.94, "Ag–O": 2.39, "Tl–O": 2.98}, "neighbours": {"Tl1": "12 O (6 at 3.00 and 6 at 3.02 Å) [TlO₁₂ cuboctahedron]", "Tl2": "12 O (3 at 2.98, 6 at 3.05 and 3 at 3.19 Å) [TlO₁₂ cuboctahedron]", "Ag": "6 O at 2.39 Å [AgO₆ octahedron]", "Pu": "6 O (3 at 1.94 and 3 at 2.12 Å) [PuO₆ octahedron]", "O1": "2 Pu at 2.12 Å (180° apart) and 4 Tl (2 at 3.02 and 2 at 3.19 Å)", "O2": "1 Pu at 1.94 Å, 1 Ag at 2.39 Å and 4 Tl (1 at 2.98, 1 at 3.00 and 2 at 3.05 Å)"}, "shortest_distances_of_other_pairs_Å": {"Tl–Pu": 3.64, "Tl–Ag": 3.66}, "lowest_mixture_of_other_formulas": [{"formula": "PuO2", "space_group": "Fm-3m", "share_of_atoms": 0.4, "formation_energy_eV_per_atom": -3.613, "structure_is_from": "the Materials Project"}, {"formula": "Tl2O3", "space_group": "Ia-3", "share_of_atoms": 0.333, "formation_energy_eV_per_atom": -0.872, "structure_is_from": "the Materials Project"}, {"formula": "TlAgO2", "space_group": "P6_3/mmc", "share_of_atoms": 0.267, "formation_energy_eV_per_atom": -0.627, "structure_is_from": "the Materials Project"}], "energy_above_that_mixture_meV_per_atom": 286}, "structure": {"cell": {"a": 6.048, "c": 7.511}, "sites": [["Tl", "1a", 0, 0, 0], ["Tl", "2d", "1/3", "2/3", 0.3559], ["Ag", "1b", 0, 0, 0.5], ["Pu", "2d", "1/3", "2/3", 0.8408], ["O", "3e", 0.5, 0, 0], ["O", "6i", 0.1822, 0.8178, 0.6923]], "relaxed_in": "r²SCAN+U (U = 1 eV on Pu)", "before_relaxation": {"source": "a calculated one from the Alexandria database", "space_group": "P-3m1", "cell": {"a": 6.133, "c": 7.637}, "sites": [["Tl", "1a", 0, 0, 0], ["Tl", "2d", "1/3", "2/3", 0.3566], ["Ag", "1b", 0, 0, 0.5], ["Pu", "2d", "1/3", "2/3", 0.8438], ["O", "3e", 0.5, 0, 0], ["O", "6i", 0.1833, 0.8167, 0.6963]]}}, "notes_on_the_results": {"notes": ["Through its 12 O, Tl1 shares faces with 6 Tl, 2 Ag and 6 Pu, and corners with 12 Tl. Through its 12 O, Tl2 shares faces with 6 Tl, 3 Ag and 5 Pu, and corners with 12 Tl. Through its 6 O, Ag shares faces with 8 Tl, and corners with 6 Pu. Through its 6 O, Pu shares faces with 8 Tl, and corners with 3 Ag and 3 Pu (Pu–O–Pu 180°).", "Occupations of the f shells' natural orbitals, out of 1 for each spin, with U = 1 eV on Pu: Pu, majority 0.99, 0.54, 0.53 × 2, 0.26, 0.23 × 2 and minority 0.33, 0.31 × 2, 0.21, 0.19 × 2, 0.01. These 5f orbitals are found without spin–orbit coupling, which would mix them, so the real states are combinations of them.", "The electrons with a U may settle in several states, and this is the lowest that a search found in this cell.", "The band gap is indirect, from a point near k = (0, 0.39, 0.39) to A. The least direct gap lies at a point near k = (0, 0.31, 0.39). Here k is in the reciprocal axes of the conventional cell."]}, "run_times": {"relaxation_and_ground_state": ["The learned potential PET-OMat, first guess at the structure, which DFT may not use (15 atoms): 8 s on 4 vCPUs (AMD EPYC).", "r²SCAN+U single point, 11 runs: from 7 s (15 atoms, 4×4×4 k-mesh, light settings) to 43 s (15 atoms, 144 k-points, spin-polarised) on 4 vCPUs (AMD EPYC), summing to 3.6 min.", "r²SCAN+U single point, 5 runs (spin-polarised): from 18 s to 28 s (both of those: 30 atoms, 32 k-points, light settings) on 16 vCPUs, summing to 1.8 min.", "r²SCAN+U search for the lowest filling of the orbitals, 2 runs (15 atoms, 18 k-points, spin-polarised, light settings): 11 to 62 s each on 4 vCPUs (AMD EPYC).", "r²SCAN+U relaxation, 2 runs (15 atoms, spin-polarised): 19 s (100 k-points, 3 steps) and 21 s (36 k-points, 5 steps) on 16 vCPUs (AMD EPYC).", "r²SCAN+U single point with band energies, 2 runs (15 atoms, 144 k-points, spin-polarised): 20 s (bands at 17 k-points) and 30 s (bands at 39 k-points) on 16 vCPUs (AMD EPYC).", "r²SCAN+U single point with band energies (15 atoms, 36 k-points, bands at 11 k-points, spin-polarised): 51 s on 4 vCPUs (AMD EPYC).", "r²SCAN+U+SOC single point with band energies, 2 runs (15 atoms, 36 k-points): 64 s (bands at 11 k-points) and 3.6 min (with a search for the band edges over many further k-points) on 16 vCPUs.", "Together these used 2.5 vCPU-hours."]}}